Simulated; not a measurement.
{"subject": "Diffusion of one Ta adatom at a B step (with a triangular microfacet) of Hf(0001)", "series": ["Adatoms at a B step (with a triangular microfacet) of Hf(0001), in which the adatom changes", "Ta adatoms at a B step (with a triangular microfacet) of metals' close-packed faces, in which the substrate's metal changes"], "substrate": "The cell has Hf₁₀₈ and one adatom, in 9.48 × 22.45 Å at 90°, and is 26.1 Å high. It was cut from the hcp crystal (a = 3.160 Å in PBEsol, and r²SCAN+rVV10's c/a of 1.577), with close-packed rows along x, and its lowest 54 atoms are held. The slab is the vicinal (1 0 -1 8) face, whose straight steps have no kinks and lie only four or five rows apart. The clean slab was relaxed in each semilocal method, also from one random shake, which found nothing lower by over 0.02 eV. No other reconstruction was tried, whatever the real face does.", "method": {"PBEsol": "Plane-wave PAW in the DFT code, with a cutoff of 420 eV (the middle of a smooth one), 4 × 2 k-points shifted off Γ, Gaussian smearing of 0.15 eV extrapolated to zero, and a dipole correction. Spin is collinear, with a free moment. Each site and saddle is converged to 0.03 eV/Å on DFT's own forces, and each saddle's DFT curvature along its path is negative or nearly zero, unless a doubt says otherwise. Forces had an SCF tolerance of 1e-6 eV an atom, which is looser than the default. Each energy had the default, and the program's search for lower electronic states. In a magnetic slab that search keeps the order of the slab's moments.", "r²SCAN+rVV10": "Converged in the same way at its own lattice constant (+0.8%), with a cutoff of 450 eV. PBEsol's points didn't give its barriers, so it had a search of its own, from those paths.", "RPBE": "Converged in the same way at its own lattice constant (+2.3%), with a cutoff of 420 eV. PBEsol's points didn't give its barriers, so it had a search of its own, from those paths.", "search": "The learned potential PET-MAD-S v1.6.0 and then PET-OMAD-S v1.0.0, corrected to this case's 86 PBEsol points, proposed the structures. From 24 unlike places it found 6 sites and traced 5 paths between sites, and 2 exchanges with one surface atom, of which DFT followed the lowest if it came within about 0.6 eV of the hops. Every energy here is DFT's, but which sites a saddle joins, and the stability of each point in other directions, rest on that corrected potential.", "left_out": "The energies have no zero-point or thermal part, and no spin–orbit coupling. The cell is neutral, and the surface has no defects but those named."}, "known_errors": ["Against 5 measured barriers along steps, r²SCAN+rVV10's median error is 35% (0.27 eV), and against 10 measured Ehrlich–Schwoebel barriers it is 0.15 eV (120% of their mean size), with 0.68 eV the worst. PBEsol's are 39% and 136%, and RPBE's 30% and 98%. Always guessing the median measured value would err by 18% and 0.05 eV (44%), so both miss our marks. It was noticed afterwards that one measured descent probably counts from a trap at the step's brink. Counted so, r²SCAN+rVV10's median error falls to 0.10 eV (85%), which still misses. Real steps have kinks, at which descent can be easier. On flat faces, mostly of metals, r²SCAN+rVV10's barriers have a median error of 26% against 87 measurements, which misses our mark of 20%.", "Against 26 measured adsorption energies of metal atoms, nearly all on metals, r²SCAN+rVV10's median error is 26% (0.53 eV; always guessing the measured median gives 15%), and it binds too strongly in 21. That misses our mark of 10%.", "A harder search from other starts, begun on another potential, was made for 7 random cases of this sort (1 slower one had not ended, and may do worse). It changed none of 27 barriers by over 0.03 eV, and 1 more had a value in only one of the searches. Rearranged structures are only met by chance, and it met one over 0.1 eV below the usual search's lowest in none of those cases.", "In 4 random cases at steps, one more layer with a finer k-mesh and more vacuum changed barriers by a mean of 0.02 eV (4% of their mean size) and at most 0.05 eV, and adsorption energies by a mean of 0.01 eV (1% or less of their mean size) and at most 0.01 eV. It changed one case's Ehrlich–Schwoebel barriers by more, from +0.09 to -0.06 eV by a hop, and from -0.07 to -0.16 by exchange. Wider terraces weren't tried. "], "meanings": "An adsorption energy is from the clean slab and the free atom, and is negative where the atom binds. The terrace's hop runs along the step, between the first and second rows behind the edge's own. A barrier for descending counts from the lowest site at the brink, or from the terrace's if the brink has none. An Ehrlich–Schwoebel barrier is the descent's saddle less that of the terrace's hop. In an exchange the adatom takes the place of an atom of the edge, and pushes it out to the step's foot. Exchange on the terrace and along the foot isn't covered, though on some (100) faces it is the terrace's easier move.", "doubts": ["Some of these results are doubtful; see the notes after them."], "energies_eV": {"barrier for hopping on the terrace": {"PBEsol": 0.046, "r²SCAN+rVV10": 0.088, "RPBE": 0.048}, "barrier for hopping along the step's foot": {"PBEsol": 0.176, "r²SCAN+rVV10": 0.149, "RPBE": 0.133}, "barrier for descending by a hop": {"PBEsol": 1.461, "r²SCAN+rVV10": 1.68, "RPBE": 1.505}, "Ehrlich–Schwoebel barrier, by a hop": {"PBEsol": 1.349, "r²SCAN+rVV10": 1.61, "RPBE": 1.473}, "barrier for descending by exchange": {"PBEsol": 0.026, "r²SCAN+rVV10": 0.146, "RPBE": 0.083}, "Ehrlich–Schwoebel barrier, by exchange": {"PBEsol": -0.086, "r²SCAN+rVV10": 0.076, "RPBE": 0.051}, "energy at the step's foot, from the terrace": {"r²SCAN+rVV10": -1.253, "RPBE": -1.232}, "adsorption energy at the step's foot": {"PBEsol": -7.72, "r²SCAN+rVV10": -7.035, "RPBE": -6.335}, "adsorption energy in the rearranged structure": {"PBEsol": -8.122}}, "agreement_between_methods": ["The barrier for hopping along the step's foot spans 0.043 eV among these 3 methods, or 28% of their mean size.", "They disagree on the sign of the Ehrlich–Schwoebel barrier, by exchange.", "The adsorption energy at the step's foot spans 1.385 eV among these 3 methods, or 20% of their mean size.", "Of descent by a hop and descent by exchange, descent by exchange is lower in PBEsol, r²SCAN+rVV10 and RPBE."], "rates_per_second": {"about": "At 25, 100, 250 and 400 °C, for crossing one copy of that saddle from the site that its barrier counts from, by transition-state theory with no tunnelling or recrossing. Every method takes PBEsol's prefactors, which treat the adatom alone, on a held slab, as a quantum harmonic oscillator. The prefactors haven't been checked against measurements, and an error of 0.1 eV in a barrier changes a rate 49-fold at 25 °C and 5.6-fold at 400 °C.", "hopping on the terrace": {"prefactor": "1.3e12, 1.3e12, 1.3e12, 1.3e12 (from vibrations of 1.0, 2.2 and 3.9 THz at the site, and 1.7 and 3.8 THz across the saddle)", "note": "The barrier is under 3 kT from 25 °C in PBEsol and RPBE, and from 100 °C in r²SCAN+rVV10. The motion is then no longer by separate hops, and the rate is only a scale.", "PBEsol": "2.1e11, 3.0e11, 4.6e11, 5.7e11", "r²SCAN+rVV10": "4.1e10, 8.2e10, 1.8e11, 2.8e11", "RPBE": "2.0e11, 2.9e11, 4.4e11, 5.6e11", "fastest_over_slowest": "5.1, 3.7, 2.5, 2.1"}, "hopping along the step's foot": {"prefactor": "2.0e12, 2.0e12, 2.0e12, 2.0e12 (from vibrations of 2.0, 3.5 and 3.8 THz at the site, and 3.4 and 3.9 THz across the saddle)", "note": "The barrier is under 3 kT from 250 °C in RPBE, and from 400 °C in r²SCAN+rVV10. The motion is then no longer by separate hops, and the rate is only a scale.", "PBEsol": "2.1e9, 8.2e9, 4.0e10, 9.4e10", "r²SCAN+rVV10": "6.0e9, 1.9e10, 7.2e10, 1.5e11", "RPBE": "1.1e10, 3.1e10, 1.0e11, 2.0e11", "fastest_over_slowest": "5.3, 3.8, 2.6, 2.1"}, "descending by a hop": {"prefactor": "1.3e12, 1.3e12, 1.3e12, 1.3e12 (from vibrations of 1.7, 2.5 and 3.7 THz at the site, and 3.3 and 3.5 THz across the saddle)", "PBEsol": "2.7e-13, 2.5e-8, 1.1e-2, 1.5e1", "r²SCAN+rVV10": "5.3e-17, 2.7e-11, 8.7e-5, 3.5e-1", "RPBE": "4.8e-14, 6.3e-9, 4.2e-3, 7.2e0", "fastest_over_slowest": "5.0e3, 9.1e2, 1.3e2, 44"}, "descending by exchange": {"prefactor": "1.3e12, 1.3e12, 1.3e12, 1.3e12 (assumed to be that for hopping on the terrace, so these rates may be tenfold off or more)", "note": "The barrier is under 3 kT from 25 °C in PBEsol, and from 100 °C in RPBE, and from 400 °C in r²SCAN+rVV10. The motion is then no longer by separate hops, and the rate is only a scale.", "PBEsol": "4.6e11, 5.7e11, 7.1e11, 8.1e11", "r²SCAN+rVV10": "4.3e9, 1.4e10, 5.0e10, 1.0e11", "RPBE": "5.0e10, 9.6e10, 2.0e11, 3.0e11", "fastest_over_slowest": "1.1e2, 42, 14, 7.9"}}, "sites_and_saddles_in_PBEsol": {"terrace site": {"nearest_neighbours_A": "1 Hf at 2.63, 1 Hf at 2.64, 1 Hf at 3.08", "distance_beyond_the_edge's_row_A": -3.96, "height_over_the_edge's_row_A": 1.98, "most_displaced_atom_of_the_slab": "Hf, by 0.23 Å", "adatom's_Hirshfeld_moment_muB": 1.21, "cell's_moment_muB": 1.8, "change_in_the_work_function_eV": -0.14, "atoms_around_the_adatom_A": "Ta 0.00 0.00 0.00; Hf -0.77 -1.04 -2.30; Hf 0.91 1.80 -1.70; Hf -2.18 1.61 -1.47; Hf 2.27 -0.96 -2.00; Hf -0.74 4.27 -1.03; Hf 0.86 0.37 -4.36"}, "saddle on the terrace": {"energy_over_the_terrace_site_eV": 0.046, "nearest_neighbours_A": "1 Hf at 2.69, 1 Hf at 2.74, 1 Hf at 2.75", "distance_beyond_the_edge's_row_A": -4.33, "height_over_the_edge's_row_A": 2.04, "most_displaced_atom_of_the_slab": "Hf, by 0.12 Å", "adatom's_Hirshfeld_moment_muB": 1.49, "cell's_moment_muB": 2.25, "change_in_the_work_function_eV": -0.13, "adatom's_rough_share_of_the_motion_along_the_path": 0.78, "atoms_around_the_adatom_A": "Ta 0.00 0.00 0.00; Hf -0.01 2.14 -1.64; Hf 1.57 -0.63 -2.16; Hf -1.58 -0.63 -2.16; Hf 3.13 2.06 -1.46; Hf -3.14 2.06 -1.46"}, "site at the brink": {"energy_over_the_terrace_site_eV": -0.066, "nearest_neighbours_A": "1 Hf at 2.61, 1 Hf at 2.62, 1 Hf at 2.96, 1 Hf at 3.03", "distance_beyond_the_edge's_row_A": -1.29, "height_over_the_edge's_row_A": 1.81, "most_displaced_atom_of_the_slab": "Hf, by 0.34 Å", "adatom's_Hirshfeld_moment_muB": 0.59, "cell's_moment_muB": 0.9, "change_in_the_work_function_eV": -0.07, "atoms_around_the_adatom_A": "Ta 0.00 0.00 0.00; Hf 0.86 -1.08 -2.21; Hf -0.84 1.99 -1.48; Hf 2.11 1.52 -1.41; Hf -2.24 -0.83 -1.87; Hf -0.74 0.45 -4.18"}, "saddle of the descent by a hop": {"energy_over_the_terrace_site_eV": 1.395, "nearest_neighbours_A": "2 Hf at 2.50", "distance_beyond_the_edge's_row_A": 0.53, "height_over_the_edge's_row_A": 1.41, "most_displaced_atom_of_the_slab": "Hf, by 0.37 Å", "adatom's_Hirshfeld_moment_muB": 0.0, "change_in_the_work_function_eV": 0.01, "adatom's_rough_share_of_the_motion_along_the_path": 0.69, "atoms_around_the_adatom_A": "Ta 0.00 0.00 0.00; Hf -1.94 -0.19 -1.57; Hf 1.94 -0.19 -1.57; Hf 0.00 -2.45 -1.83; Hf 0.00 1.14 -3.31; Hf -1.58 -1.53 -4.20; Hf 1.58 -1.53 -4.20; Hf 3.17 -2.89 -2.03; Hf -3.17 -2.89 -2.03"}, "saddle of the descent by exchange": {"energy_over_the_terrace_site_eV": -0.04, "nearest_neighbours_A": "1 Hf at 2.56, 1 Hf at 2.68, 1 Hf at 2.89, 1 Hf at 3.05", "distance_beyond_the_edge's_row_A": -1.14, "height_over_the_edge's_row_A": 1.69, "most_displaced_atom_of_the_slab": "Hf, by 0.57 Å", "adatom's_Hirshfeld_moment_muB": 0.26, "cell's_moment_muB": 0.36, "change_in_the_work_function_eV": -0.08, "adatom's_rough_share_of_the_motion_along_the_path": 0.38, "atoms_around_the_adatom_A": "Ta 0.00 0.00 0.00; Hf -0.47 2.05 -1.46; Hf 1.21 -1.28 -2.03; Hf -1.93 -1.11 -1.84; Hf 2.40 1.34 -1.32; Hf -3.48 1.45 -1.34; Hf -0.35 0.28 -4.01"}, "site at the step's foot": {"nearest_neighbours_A": "2 Hf at 2.68, 1 Hf at 2.71, 1 Hf at 3.14, 1 Hf at 3.15, 1 Hf at 3.19", "distance_beyond_the_edge's_row_A": 2.37, "height_over_the_edge's_row_A": -0.36, "most_displaced_atom_of_the_slab": "Hf, by 0.25 Å", "adatom's_Hirshfeld_moment_muB": 0.0, "change_in_the_work_function_eV": 0.0, "atoms_around_the_adatom_A": "Ta 0.00 0.00 0.00; Hf -0.82 1.80 -1.80; Hf -0.69 -2.58 -0.09; Hf 0.80 -1.02 -2.38; Hf 2.26 1.53 -1.56; Hf 2.28 -2.17 -0.15; Hf -2.25 -0.93 -2.07"}, "saddle along the step's foot": {"energy_over_the_terrace_site_eV": -1.394, "nearest_neighbours_A": "1 Hf at 2.60, 1 Hf at 2.63, 1 Hf at 2.88, 1 Hf at 2.89", "distance_beyond_the_edge's_row_A": 2.4, "height_over_the_edge's_row_A": -0.31, "most_displaced_atom_of_the_slab": "Hf, by 0.26 Å", "adatom's_Hirshfeld_moment_muB": 0.0, "change_in_the_work_function_eV": -0.02, "adatom's_rough_share_of_the_motion_along_the_path": 0.77, "atoms_around_the_adatom_A": "Ta 0.00 0.00 0.00; Hf -0.01 1.76 -1.91; Hf -0.01 -2.62 -0.12; Hf 1.52 -0.98 -2.25; Hf -1.53 -0.98 -2.24; Hf 3.08 1.56 -1.61; Hf -3.09 1.56 -1.61; Hf 3.14 -2.34 -0.20; Hf -3.15 -2.34 -0.19"}, "rearranged structure": {"energy_over_the_terrace_site_eV": -1.973, "nearest_neighbours_A": "1 Hf at 2.63, 1 Hf at 2.77, 1 Hf at 2.91, 1 Hf at 2.92, 1 Hf at 2.93, 1 Hf at 2.94, 1 Hf at 3.06, 1 Hf at 3.08", "distance_beyond_the_edge's_row_A": -0.29, "height_over_the_edge's_row_A": -0.13, "most_displaced_atom_of_the_slab": "Hf, by 2.34 Å, with its neighbours 1 Ta at 2.63, 1 Hf at 2.79, 1 Hf at 2.99, 1 Hf at 3.01 Å", "adatom's_Hirshfeld_moment_muB": 0.0, "change_in_the_work_function_eV": -0.03, "atoms_around_the_adatom_A": "Ta 0.00 0.00 0.00; Hf 0.03 2.56 0.59; Hf -0.01 -1.13 -2.53; Hf 1.61 -2.41 -0.31; Hf -1.62 -2.41 -0.31; Hf -1.54 1.70 -1.83; Hf 1.53 1.70 -1.85; Hf 3.03 0.29 0.27; Hf -3.05 0.28 0.27; Hf 3.12 -1.00 -2.44; Hf -3.13 -1.00 -2.44"}}, "clean_surface": {"work_function_eV": {"PBEsol": 4.03, "r²SCAN+rVV10": 4.02, "RPBE": 3.82}, "largest_Hirshfeld_moment_of_an_atom_muB": {"PBEsol": 0.0, "r²SCAN+rVV10": 0.84, "RPBE": 0.0}}, "free_atom": {"moment_muB": {"PBEsol": 3.0, "r²SCAN+rVV10": 3.0, "RPBE": 3.0}}, "notes_on_the_results": {"doubts": ["The search in PBEsol ended with a site or path that DFT hadn't converged and that might change a barrier.", "The search met a structure in which the atom has gone beneath the surface, or displaced or reacted with its atoms, and which is 0.40 eV lower in PBEsol and 0.47 eV lower in r²SCAN+rVV10. So any barriers are those of a metastable adatom. In PBEsol that structure is the exchange's end.", "At the saddle on the terrace the curvature along the estimated path is +0.32 eV/Å² in PBEsol, so it may be a shallow dip beside a slightly higher saddle.", "For the saddle of the descent by a hop, the program warned in RPBE that it couldn't confirm the electronic state as the lowest.", "The clean slab is magnetic in r²SCAN+rVV10 (up to 0.84 μB on an atom), but not in PBEsol and RPBE. That magnetism may be an error of the functional, which its values then carry."]}, "run_times": ["r²SCAN+rVV10 relaxation of a bulk metal in the DFT code (2 atoms): 16 s on 8 vCPUs (AMD EPYC).", "r²SCAN+rVV10 relaxation of a clean slab (108 atoms): 656 s on one H100.", "PBEsol relaxation of a bulk metal in the DFT code (2 atoms): 10 s on 8 vCPUs (AMD EPYC).", "PBEsol relaxation of a clean slab, 2 runs (108 atoms): 37 to 56 s each on one H100.", "search for sites and paths on the learned potential PET-MAD-S v1.6.0 (109 atoms): 426 s on 8 vCPUs (AMD EPYC).", "PBEsol single points that steer the search in the DFT code, 10 runs (109 atoms): 31 to 53 s each on one H100.", "search for sites and paths on the learned potential PET-OMAD-S v1.0.0, corrected to the DFT points so far, 12 runs (109 atoms): 198 to 693 s each on 8 vCPUs (AMD EPYC, Intel Xeon).", "PBEsol points that settle a minimum, and its search for lower states, in the DFT code, 5 runs (109 atoms): 77 to 121 s each on one H100.", "PBEsol points that settle a saddle, and its search for lower states, in the DFT code, 8 runs (109 atoms): 107 to 484 s each on one H100.", "PBEsol single point of a clean slab, with the search for lower states, in the DFT code (108 atoms): 53 s on one H100.", "PBEsol states of a free atom in the DFT code (1 atoms): 16 s on 8 vCPUs (AMD EPYC).", "PBEsol single points for the adatom's vibrations in the DFT code, 6 runs (109 atoms): 46 to 122 s each on one H100.", "r²SCAN+rVV10 single point of a clean slab, with the search for lower states, in the DFT code (108 atoms): 179 s on one H100.", "r²SCAN+rVV10 states of a free atom in the DFT code (1 atoms): 49 s on 8 vCPUs (AMD EPYC).", "r²SCAN+rVV10 points that settle a minimum, and its search for lower states, in the DFT code, 4 runs (109 atoms): 273 to 496 s each on one H100.", "r²SCAN+rVV10 points that settle a saddle, and its search for lower states, in the DFT code, 6 runs (109 atoms): 389 to 676 s each on one H100.", "r²SCAN+rVV10 single points that steer the search in the DFT code (109 atoms): 246 s on one H100.", "RPBE relaxation of a bulk metal in the DFT code (2 atoms): 22 s on 8 vCPUs (AMD EPYC).", "RPBE relaxation of a clean slab, 2 runs (108 atoms): 85 to 247 s each on one H100.", "RPBE single point of a clean slab, with the search for lower states, in the DFT code (108 atoms): 235 s on one H100.", "RPBE states of a free atom in the DFT code (1 atoms): 17 s on 8 vCPUs (AMD EPYC).", "RPBE points that settle a minimum, and its search for lower states, in the DFT code, 4 runs (109 atoms): 128 to 280 s each on one H100.", "RPBE points that settle a saddle, and its search for lower states, in the DFT code, 7 runs (109 atoms): 96 to 752 s each on one H100.", "RPBE single points that steer the search in the DFT code (109 atoms): 72 s on one H100."]}